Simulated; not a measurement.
{"film": "amorphous SiO₂", "gas": "HF", "method": "Plane-wave PAW DFT in VASP 6.6.1, at Γ, in fixed periodic cells with one neutral molecule or atom of the gas. The learned potential PET-MAD-S 1.6, with D3, proposed the sites and paths, and chose the optimiser's steps. Any structure here was then relaxed on r²SCAN+rVV10's own forces, with a cutoff of 400 eV and VASP's standard PAW datasets for most non-metals. Those settings also gave the vibrations, and leave multiple bonds such as N₂'s about 1% too long. Energies are single points at those structures, with more accurate datasets and a cutoff of 600 eV, in r²SCAN+rVV10, rev-vdW-DF2, PBE0-D3(BJ) and r²SCAN. The last lacks long-range dispersion, and any of them may prefer another site or path than the first's. Spin is assumed to be absent. Energies have no zero-point or thermal term, unless they say so.", "cells": "The film is modelled by 6 periodic cells, with no surface, which were chosen from 12 for a low energy, a wide gap and few dangling bonds. First the learned potential PET-MAD-S 1.6 quenched them from the melt at a median of about 80 K/ps, with springs to keep hot anions from pairing. r²SCAN, in an earlier build of our DFT code, then aged each by keeping whichever of over 100 local disturbances lowered it, and r²SCAN+rVV10 relaxed it to zero stress. This case tried 5 of them, with their atoms relaxed again in VASP.", "check_against_measurements": "This case has no verdict of its own. r²SCAN+rVV10's medians, with zero-point energy, were compared with measurements by marks that were set beforehand. Plain, melt-quenched amorphous SiO₂ passes, against silica glass. For He, Ne, H₂, O₂, Ar and N₂ the barriers to diffusion are off by 0.11 eV (14%) on average, and the permeabilities, at 200 to 1,000 °C, by a factor of 5. With Kr too, the permeabilities' activation energies are off by 0.16 eV (19%). Ar's barriers are too high, and O₂'s and N₂'s too low. SiO₂ of ordinary density that was built by bond switching is too open: its permeabilities are about 30 times too high, and their activation energies just miss their mark of 25%. A looser set of four barriers to diffusion, whose real films may differ from these cells, is off by 44%, and misses its mark of 35%. He's in amorphous ZrSiO₄ is within 1%, and water's is too low by under 10% in SiO₂ and by about a quarter in porous SiCOH, but H₂'s in hydrogenated carbon is six times too high. Against membranes that probably have pores or defects, with no mark, the activation energies of He and H₂ in SiC:H are six to eight times too high, and in the most methylated SiCOH, He's is about 20% too high and CO₂'s a third of the measured one. So a deposited film may pass a gas far more easily than these cells do.", "known_errors": "These are of the barrier to permeation in r²SCAN+rVV10, with percentages of the values' mean size. A case's cells scatter by 0.42 eV (37%) on average, as a standard deviation, so a median of five is itself rough. In cells of 22 films, nearly all of light elements, eight k-points or single points in a second code (our DFT code) each moved it by under 0.01 eV (under 1%) on average. Relaxing at the final settings moved it by 0.02 eV (1%), mostly through one cell that fell by a fifth. In the learned potential, eight copies of the cell with one molecule lowered it by 0.04 eV (3%) on average, and by up to 0.12 eV, in the 20 that converged. A harder search from another seed gave the same value, to 0.03 eV, in 24 of 28 cells, a lower one in two, a higher one in one, and no path in one. ", "film_alone": {"atoms_in_a_cell": {"O": 72, "Si": 36}, "density_g_per_cm3": 2.27, "median_gap_at_Γ_eV": {"r²SCAN+rVV10": 6.23, "rev-vdW-DF2": 5.43, "PBE0-D3(BJ)": 8.24, "r²SCAN": 6.36}}, "definitions": "A cell's path is the lowest that was found on which the gas can go on without end, in any one direction, through the periodic film. A window is a narrow place between two voids, and a top is a maximum of the energy along a path. The barrier to permeation is the highest top's energy minus the free gas's, and is negative where the whole path lies below that. The barrier to diffusion is that top's energy minus the cell's lowest site's, for a gas that has come to equilibrium among the sites. The gas has to stay whole, with no new covalent bond, though it may bind to a metal's ion, and H₂O, NH₃, HF and H₂ to any cation. Nothing here includes pinholes, cracks, grain boundaries, pores wider than a cell or transport after a reaction, any of which can carry far more in a real film. The potential searched the windows, dropping any hop in which the gas reacts, and it alone shows that a path joins up. DFT converged those of its tops that could be the highest, and their rivals, and then relaxed to both sides of the highest. A ring is a loop of the film's bonds at that top. The gas is followed in straight lines from the top to the minima on both sides, and may cross the smallest ring well before or after the top, which counts only if that ring is still whole. A larger ring is also named if one was found around the gas at the top. A top's lowest vibration is taken for the one along the path, and is left out. The gas's vibrations are harmonic, with the film held. One whose force constant is negative or under 0.05 eV/Å² is listed as soft, and is raised to that wherever it's used. The film's strain energy is that of its atoms as they stand, with the gas taken away, minus the relaxed film's. Two of the film's atoms count as bonded up to 0.33 Å beyond their covalent radii's sum, but not a metal to a metal, Si or Ge, nor two cations that only share an edge. A bond is listed as broken or made only if their distance also changes by more than 0.5 Å.", "cells_with_a_value": 5, "doubts": ["Some of these results are doubtful; see the notes after them."], "median_barrier_to_permeation_eV": {"r²SCAN+rVV10": -0.03, "rev-vdW-DF2": 0.11, "PBE0-D3(BJ)": 0.12, "r²SCAN": 0.13}, "methods_with_dispersion_agree_on_that": {"on_the_sign": false, "spread_eV": 0.15}, "median_barrier_to_diffusion_eV": {"r²SCAN+rVV10": 0.47, "rev-vdW-DF2": 0.5, "PBE0-D3(BJ)": 0.51, "r²SCAN": 0.48}, "r²SCAN+rVV10's_medians_with_the_gas's_zero-point_energy_eV": {"permeation": 0.05, "diffusion": 0.47}, "rough_permeability": {"about": "By transition-state theory at each cell's highest top alone: (kT/h) × (q_top/q_gas) × exp(−E/kT) × L²/(3V) ÷ RT. E is the barrier to permeation with no zero-point energy, L the path's repeat and V the cell's volume. q_top is the partition function of the gas's vibrations there, less the lowest, and q_gas the free ideal gas's in a unit volume, both from the bottoms of their wells. Every method takes r²SCAN+rVV10's vibrations. For a dilute gas, the flux through a film is this times the difference in pressure, divided by the thickness. It leaves out other paths and tops, tunnelling, the film's own motion and any change in the film on heating. It's therefore uncertain by a power of ten at best, and by many where the barrier is high, the film is cold or the cells differ. At 25 °C the median cell's lowest site would be half full at about 1e4 Pa, above which the gas isn't dilute and this may not hold.", "median_log10_of_mol_per_m_s_Pa": {"25 °C": {"r²SCAN+rVV10": -15.4, "rev-vdW-DF2": -17.8, "PBE0-D3(BJ)": -17.9, "r²SCAN": -18.1}, "200 °C": {"r²SCAN+rVV10": -15.2, "rev-vdW-DF2": -16.7, "PBE0-D3(BJ)": -16.8, "r²SCAN": -16.9}, "400 °C": {"r²SCAN+rVV10": -15.1, "rev-vdW-DF2": -16.1, "PBE0-D3(BJ)": -16.2, "r²SCAN": -16.3}, "900 °C": {"r²SCAN+rVV10": -14.9, "rev-vdW-DF2": -15.5, "PBE0-D3(BJ)": -15.5, "r²SCAN": -15.5}}, "r²SCAN+rVV10's_in_each_cell": {"25 °C": [-15.4, -17.1, -15.1, -9.6, -16.8], "200 °C": [-15.2, -16.3, -15.0, -11.0, -16.2], "400 °C": [-15.1, -15.9, -15.0, -11.6, -15.9], "900 °C": [-14.9, -15.4, -14.8, -12.0, -15.4]}}, "by_cell": {"cell 1": {"search": "The potential tried 74 windows and relaxed 40 hops among 75 sites, in 28,934 force calls. The path repeats after 11.4 Å. DFT was run at 2 of its 12 tops, and at 7 of rival paths.", "highest_top": {"energy_above_the_free_gas_eV": {"r²SCAN+rVV10": -0.03, "rev-vdW-DF2": 0.11, "PBE0-D3(BJ)": 0.12, "r²SCAN": 0.13}, "r²SCAN+rVV10": {"it_is": "a converged saddle", "zero-point_energy_above_the_free_gas's_eV": 0.08, "gas's_wavenumbers_per_cm": [130, 230, 550, 770, 3640], "gas's_bonds_Å": [0.947], "nearest_contacts_Å": "H···O 1.68, H···Si 2.44, H···O 2.56, H···Si 2.63, F···O 2.70, F···O 2.72", "gas's_Bader_charge": -0.05, "from_its_centre_to_the_untouched_film's_nearest_atom_Å": 2.34, "film's_largest_move_Å": "O 0.39", "film's_strain_energy_eV": 0.18, "film's_bonds_changed": "none", "gas's_atoms_from_its_centre_Å": "F -0.03 -0.02 0.03; H 0.62 0.45 -0.47", "film's_atoms_within_4_Å_of_that_centre": "O 1.25 1.54 -1.58; O 1.17 -1.82 1.63; O -1.17 -2.41 0.63; O -0.16 1.56 2.29; O 0.29 -0.68 -2.75; Si 0.37 -2.89 0.75; Si 0.42 0.92 -2.85; Si 1.43 1.96 2.10; O 2.26 0.60 2.23; O 1.78 2.66 0.70; Si 1.24 2.98 -0.78; O 1.03 -3.10 -0.70; O -1.01 1.61 -2.77; Si 2.40 -0.99 2.23; O -0.28 3.56 -0.68; Si -2.32 -2.88 -0.38; O -3.26 -1.68 -0.90; Si -0.60 0.86 3.68; O 0.16 -0.55 3.92"}}, "barrier_to_diffusion_eV": {"r²SCAN+rVV10": 0.46, "rev-vdW-DF2": 0.5, "PBE0-D3(BJ)": 0.51, "r²SCAN": 0.48}, "the_step_across_that_top_in_r²SCAN+rVV10": {"gas's_move_Å": 4.9, "film's_largest_move_Å": 0.4, "smallest_ring_found_that_the_gas_passes_through": "Si₇O₇", "larger_ring_found_around_the_gas_at_the_top": "Si₉O₉", "top_above_the_minima_on_its_two_sides,_at_the_relaxations'_settings_eV": [0.37, 0.48]}}, "cell 2": {"search": "The potential tried 71 windows and relaxed 21 hops among 58 sites, in 17,875 force calls. The path repeats after 11.6 Å. DFT was run at 2 of its 5 tops, and at 1 of rival paths.", "highest_top": {"energy_above_the_free_gas_eV": {"r²SCAN+rVV10": 0.06, "rev-vdW-DF2": 0.22, "PBE0-D3(BJ)": 0.18, "r²SCAN": 0.21}, "r²SCAN+rVV10": {"it_is": "a converged saddle", "zero-point_energy_above_the_free_gas's_eV": 0.08, "gas's_wavenumbers_per_cm": [170, 310, 570, 680, 3660], "gas's_bonds_Å": [0.947], "nearest_contacts_Å": "H···O 1.76, H···O 2.37, F···O 2.50, F···Si 2.53, F···O 2.60, H···Si 2.61", "gas's_Bader_charge": -0.04, "from_its_centre_to_the_untouched_film's_nearest_atom_Å": 2.19, "film's_largest_move_Å": "O 0.29", "film's_strain_energy_eV": 0.27, "film's_bonds_changed": "none", "gas's_atoms_from_its_centre_Å": "F 0.00 0.05 -0.01; H -0.04 -0.89 0.10", "film's_atoms_within_4_Å_of_that_centre": "O 2.33 -0.77 0.12; O -2.47 0.35 -0.07; Si -1.79 1.81 -0.23; O 0.49 -2.57 0.16; O -0.84 2.31 0.97; O -0.98 2.00 -1.62; O 2.36 1.82 -0.74; Si 3.09 0.64 0.11; Si 2.12 -2.36 -0.06; Si -0.33 2.58 2.46; O 1.20 2.11 2.66; Si -0.59 -3.79 -0.08; O -1.88 -3.23 -0.86; Si -1.06 1.82 -3.21; Si -3.80 -0.43 -0.57; O -1.66 0.35 -3.50; O 3.42 1.23 1.58"}}, "barrier_to_diffusion_eV": {"r²SCAN+rVV10": 0.59, "rev-vdW-DF2": 0.67, "PBE0-D3(BJ)": 0.59, "r²SCAN": 0.59}, "the_step_across_that_top_in_r²SCAN+rVV10": {"gas's_move_Å": 4.6, "film's_largest_move_Å": 0.1, "smallest_ring_found_that_the_gas_passes_through": "Si₉O₉", "top_above_the_minima_on_its_two_sides,_at_the_relaxations'_settings_eV": [0.45, 0.6]}}, "cell 3": {"search": "The potential tried 71 windows and relaxed 27 hops among 69 sites, in 19,846 force calls. The path repeats after 12.0 Å. DFT was run at 4 of its 12 tops, and at 0 of rival paths.", "highest_top": {"energy_above_the_free_gas_eV": {"r²SCAN+rVV10": -0.05, "rev-vdW-DF2": 0.09, "PBE0-D3(BJ)": 0.06, "r²SCAN": 0.09}, "r²SCAN+rVV10": {"it_is": "a converged saddle", "zero-point_energy_above_the_free_gas's_eV": 0.08, "gas's_wavenumbers_per_cm": [120, 300, 590, 740, 3590], "gas's_bonds_Å": [0.948], "nearest_contacts_Å": "H···O 1.58, F···O 2.48, H···Si 2.56, H···Si 2.59, H···O 2.61, H···O 2.64", "gas's_Bader_charge": -0.05, "from_its_centre_to_the_untouched_film's_nearest_atom_Å": 2.17, "film's_largest_move_Å": "O 0.37", "film's_strain_energy_eV": 0.22, "film's_bonds_changed": "none", "gas's_atoms_from_its_centre_Å": "F -0.04 0.02 -0.02; H 0.66 -0.41 0.45", "film's_atoms_within_4_Å_of_that_centre": "O 1.75 -1.26 1.22; O -2.19 0.29 -1.22; O -1.11 2.48 0.13; Si -2.38 1.54 -0.24; O 1.04 -2.60 -0.97; O 1.31 1.01 2.54; O -1.35 -2.10 -1.91; Si -2.64 -1.22 -1.56; Si 1.84 -2.72 0.44; Si 2.28 -0.29 2.43; O -3.13 1.01 1.11; Si -0.17 -3.16 -1.92; O -1.21 1.05 3.51; O -3.27 -2.03 -0.30; Si 0.28 1.75 3.57"}}, "barrier_to_diffusion_eV": {"r²SCAN+rVV10": 0.47, "rev-vdW-DF2": 0.45, "PBE0-D3(BJ)": 0.42, "r²SCAN": 0.44}, "the_step_across_that_top_in_r²SCAN+rVV10": {"gas's_move_Å": 3.6, "film's_largest_move_Å": 0.1, "smallest_ring_found_that_the_gas_passes_through": "Si₈O₈", "top_above_the_minima_on_its_two_sides,_at_the_relaxations'_settings_eV": [0.33, 0.25]}}, "cell 4": {"search": "The potential tried 73 windows and relaxed 148 hops among 76 sites, in 63,902 force calls. The path repeats after 12.0 Å. DFT was run at 8 of its 12 tops, and at 8 of rival paths.", "highest_top": {"energy_above_the_free_gas_eV": {"r²SCAN+rVV10": -0.26, "rev-vdW-DF2": -0.23, "PBE0-D3(BJ)": -0.17, "r²SCAN": -0.13}, "r²SCAN+rVV10": {"it_is": "a converged saddle", "zero-point_energy_above_the_free_gas's_eV": 0.03, "gas's_wavenumbers_per_cm": [40, 100, 190, 220, 4010], "gas's_bonds_Å": [0.934], "nearest_contacts_Å": "H···O 2.42, F···O 2.90, H···Si 3.01, F···O 3.24, F···O 3.25, F···O 3.35", "gas's_Bader_charge": -0.01, "from_its_centre_to_the_untouched_film's_nearest_atom_Å": 2.52, "film's_largest_move_Å": "O 0.41", "film's_strain_energy_eV": 0.07, "film's_bonds_changed": "none", "gas's_atoms_from_its_centre_Å": "F -0.01 -0.02 0.04; H 0.16 0.35 -0.80", "film's_atoms_within_4_Å_of_that_centre": "O 2.07 -2.03 -0.23; O 2.31 -0.03 -1.84; Si 2.95 -0.73 -0.52; O 3.15 0.37 0.65; O 0.46 -2.84 1.59; O 1.75 1.97 2.12; O -1.23 -1.39 2.84; O -1.97 -2.74 0.50; O -2.86 1.94 -0.30; Si -1.13 -2.69 1.89; Si 1.21 -3.29 0.24; O -2.96 0.12 -2.13; O -1.84 2.44 2.00; O 0.05 -3.80 -0.79; Si 3.22 1.29 1.98"}}, "barrier_to_diffusion_eV": {"r²SCAN+rVV10": 0.22, "rev-vdW-DF2": 0.18, "PBE0-D3(BJ)": 0.24, "r²SCAN": 0.22}, "the_step_across_that_top_in_r²SCAN+rVV10": {"gas's_move_Å": 1.9, "film's_largest_move_Å": 0.1, "smallest_ring_found_that_the_gas_passes_through": "Si₁₀O₁₀", "top_above_the_minima_on_its_two_sides,_at_the_relaxations'_settings_eV": [0.11, 0.18]}}, "cell 5": {"search": "The potential tried 72 windows and relaxed 36 hops among 61 sites, in 21,063 force calls. The path repeats after 11.9 Å. DFT was run at 3 of its 7 tops, and at 3 of rival paths.", "highest_top": {"energy_above_the_free_gas_eV": {"r²SCAN+rVV10": 0.04, "rev-vdW-DF2": 0.17, "PBE0-D3(BJ)": 0.16, "r²SCAN": 0.19}, "r²SCAN+rVV10": {"it_is": "a converged saddle", "zero-point_energy_above_the_free_gas's_eV": 0.08, "gas's_wavenumbers_per_cm": [180, 300, 680, 840, 3450], "gas's_bonds_Å": [0.955], "nearest_contacts_Å": "H···O 1.51, F···O 2.46, H···O 2.50, H···Si 2.52, F···O 2.61, H···Si 2.74", "gas's_Bader_charge": -0.06, "from_its_centre_to_the_untouched_film's_nearest_atom_Å": 2.22, "film's_largest_move_Å": "O 0.29", "film's_strain_energy_eV": 0.26, "film's_bonds_changed": "none", "gas's_atoms_from_its_centre_Å": "F 0.03 -0.03 0.02; H -0.53 0.62 -0.40", "film's_atoms_within_4_Å_of_that_centre": "O -1.27 1.74 -1.09; O -0.50 -2.38 0.54; O 2.21 0.72 1.23; O 1.04 2.58 -0.38; O -1.35 -1.62 -2.08; Si -1.22 -2.73 -0.88; O 1.72 -1.73 1.97; Si 2.23 2.20 0.64; Si -0.15 2.91 -1.39; Si 0.80 -2.90 1.37; Si 2.37 -0.33 2.43; Si -2.86 1.63 -1.43; O 1.85 -2.59 -1.93; O -3.17 0.26 -2.18; Si -2.38 -0.84 -3.06"}}, "barrier_to_diffusion_eV": {"r²SCAN+rVV10": 0.56, "rev-vdW-DF2": 0.63, "PBE0-D3(BJ)": 0.58, "r²SCAN": 0.58}, "the_step_across_that_top_in_r²SCAN+rVV10": {"gas's_move_Å": 3.8, "film's_largest_move_Å": 0.2, "smallest_ring_found_that_the_gas_passes_through": "Si₇O₇", "top_above_the_minima_on_its_two_sides,_at_the_relaxations'_settings_eV": [0.54, 0.33]}}}, "notes_on_the_results": {"doubts": ["The search in cell 4 stopped at its limit, so a lower path is more likely to have been missed there.", "In cell 5, r²SCAN+rVV10 confirmed no saddle at 1 of the path's tops, and slid well aside and below the proposal there, so the value may be too low."]}, "run_times": ["r²SCAN+rVV10 relaxation and vibrations of the free gas, in VASP (2 atoms): 341 s on 16 vCPUs (Intel Xeon).", "single points in r²SCAN+rVV10, then rev-vdW-DF2, then r²SCAN, then PBE0-D3(BJ), in VASP, 16 runs (2 to 110 atoms): 238 to 1,614 s each on 16 vCPUs (AMD EPYC, Intel Xeon).", "r²SCAN+rVV10 relaxation of the film alone, in VASP, 8 runs (108 atoms): 171 to 527 s each on 16 vCPUs (AMD EPYC, Intel Xeon).", "the search for sites and paths with the learned potential PET-MAD-S 1.6, 5 runs (110 atoms): 1,916 to 10,334 s each on 16 vCPUs (AMD EPYC, Intel Xeon).", "r²SCAN+rVV10 relaxation of the gas at a site, in VASP, 20 runs (110 atoms): 162 to 941 s each on 16 vCPUs (AMD EPYC, Intel Xeon).", "r²SCAN+rVV10 search for the saddle at a top, in VASP, 38 runs (110 atoms): 320 to 6,164 s each on 16 vCPUs (AMD EPYC, Intel Xeon).", "r²SCAN+rVV10 relaxations from both sides of the highest top, in VASP, 5 runs (110 atoms): 922 to 2,018 s each on 16 vCPUs (AMD EPYC, Intel Xeon).", "single points in r²SCAN+rVV10, in VASP, 10 runs (108 atoms): 182 to 460 s each on 16 vCPUs (AMD EPYC, Intel Xeon).", "r²SCAN+rVV10 vibrations of the gas in the held film, in VASP, 10 runs (110 atoms): 584 to 1,216 s each on 16 vCPUs (AMD EPYC, Intel Xeon)."]}